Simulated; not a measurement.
{"series": "The resistivity of Ar in place of an atom in conductors for wiring", "what_changes": "the conductor, and the site in a compound", "about": "These values are gathered from the members' own records, and the series may have further members that aren't given here. A pair of members is compared in the methods that have both. The methods disagree on it if two put it in opposite orders, each by more than any stated margin, and it's otherwise too close to tell if one is within that margin. Signs are counted likewise. A percentage is null where the mean size is within the margin. Agreement between methods doesn't show that they're right.", "quantities": [{"quantity": "the added resistivity in the dilute limit, in µΩ·cm per at.%, as a mean over directions", "methods_and_checks": ["The cold residual resistivity of a lone relaxed defect, by plane-wave PAW DFT, with no spin–orbit coupling. This method passed its lab check on elemental metals. The main method differed from the measured residual resistivities of 67 solutes and vacancies, in 12 elemental metals, by 30% on average, where our limit for passing is 35%. The 6 vacancies were off by a factor of 1.6 on average (5 too high), and the 12 solutes in cobalt by a factor of 1.6 on average (11 too low). The worst was a magnetic solute, too low by a factor of 4.9 in r²SCAN, but within a quarter in three other functionals. The main method differed from 6 less certain values, among them Ru's only two, by a factor of 2.3 on average. We found no measurement for Rh, Ir or a compound."], "members": [{"member": "Cu: Ar on the Cu site", "r²SCAN": 6.83, "PBEsol": 6.82, "RPBE": 6.37, "LAK": 6.71}, {"member": "Al3Sc: Ar on the Al site", "r²SCAN": 24.6, "PBEsol": 24.9, "RPBE": 24.4, "LAK": 24.4}, {"member": "Al3Sc: Ar on the Sc site", "r²SCAN": 9.39, "PBEsol": 8.99, "RPBE": 9.09, "LAK": 9.71}, {"member": "CoSi2: Ar on the Co site", "r²SCAN": 20.4, "PBEsol": 20.0, "RPBE": 20.4, "LAK": 20.8}, {"member": "CoSi2: Ar on the Si site", "r²SCAN": 16.6, "PBEsol": 15.9, "RPBE": 16.5, "LAK": 17.3}, {"member": "CuAl2: Ar bound to a vacancy on the Cu site", "note": "A host atom has moved 0.73 Å from its site, so the name says only how the defect began, and the method is less reliable for it. In r²SCAN it's only metastable, since the same atoms are 1.60 eV lower as a pair: Ar on one of Al's sites, near Al on the Cu site.", "r²SCAN": 14.1, "PBEsol": 12.8, "RPBE": 12.1, "LAK": 14.5}, {"member": "CuAl2: Ar on the Al site", "r²SCAN": 13.4, "PBEsol": 12.3, "RPBE": 11.6, "LAK": 13.8}, {"member": "Ir: Ar on the Ir site", "note": "Its r²SCAN energy of formation is about 0.4 eV higher than in the small cell, and so may not have converged.", "r²SCAN": 5.27, "PBEsol": 5.26, "RPBE": 5.26, "LAK": 5.44}, {"member": "Mo: Ar on the Mo site", "note": "Its r²SCAN energy of formation is about 0.3 eV lower than in the small cell, and so may not have converged.", "r²SCAN": 8.57, "PBEsol": 7.46, "RPBE": 8.15, "LAK": 10.4}, {"member": "NiAl: Ar on the Al site", "r²SCAN": 11.8, "PBEsol": 11.7, "RPBE": 11.5, "LAK": 11.9}, {"member": "NiAl: Ar on the Ni site", "r²SCAN": 14.8, "PBEsol": 14.5, "RPBE": 14.2, "LAK": 15.1}, {"member": "Rh: Ar on the Rh site", "r²SCAN": 3.99, "PBEsol": 4.11, "RPBE": 4.05, "LAK": 3.87}, {"member": "Ru: Ar on the Ru site", "r²SCAN": 11.4, "PBEsol": 11.4, "RPBE": 11.4, "LAK": 11.5}, {"member": "RuAl: Ar on the Al site", "note": "The small cell's value is 30% higher, so the large one's may not have converged. In r²SCAN it's only metastable, since the same atoms are 0.69 eV lower as a pair: Ar on one of Ru's sites, near Ru on the Al site.", "r²SCAN": 1.84, "PBEsol": 1.68, "RPBE": 1.7, "LAK": 2.32}, {"member": "RuAl: Ar on the Ru site", "note": "Its r²SCAN energy of formation is about 0.3 eV lower than in the small cell, and so may not have converged.", "r²SCAN": 12.5, "PBEsol": 12.4, "RPBE": 12.7, "LAK": 12.7}, {"member": "Ta: Ar bound to a vacancy on the Ta site", "r²SCAN": 7.64, "PBEsol": 6.99, "RPBE": 7.56, "LAK": 8.94}, {"member": "TiSi2: Ar bound to a vacancy on the Ti site", "note": "A host atom has moved 0.89 Å from its site, so the name says only how the defect began, and the method is less reliable for it. In r²SCAN it's only metastable, since the same atoms are 0.24 eV lower as a pair: Ar on one of Si's sites, near Si on the Ti site.", "r²SCAN": 39.8, "PBEsol": 39.4, "RPBE": 39.8, "LAK": 39.4}, {"member": "TiSi2: Ar on the Si site", "r²SCAN": 17.7, "PBEsol": 16.6, "RPBE": 17.7, "LAK": 18.3}, {"member": "Al: Ar on the Al site", "note": "Its r²SCAN energy of formation is about 0.3 eV lower than in the small cell, and so may not have converged.", "r²SCAN": 4.53, "PBEsol": 3.97, "RPBE": 3.84, "LAK": 4.77}, {"member": "Co: Ar on the Co site"}, {"member": "Nb: Ar bound to a vacancy on the Nb site", "r²SCAN": 6.53, "PBEsol": 6.14, "RPBE": 6.45, "LAK": 7.22}, {"member": "W: Ar on the W site", "note": "Its r²SCAN energy of formation is about 0.3 eV lower than in the small cell, and so may not have converged. Spin–orbit coupling, which these values lack, raises the small cell's by 55%.", "r²SCAN": 12.2, "PBEsol": 9.86, "RPBE": 11.2, "LAK": 16.6}, {"member": "Ag: Ar on the Ag site", "r²SCAN": 5.33, "PBEsol": 5.51, "RPBE": 5.02, "LAK": 4.78}, {"member": "Au: Ar on the Au site", "r²SCAN": 5.08, "PBEsol": 5.31, "RPBE": 4.96, "LAK": 4.67}, {"member": "Ni: Ar on the Ni site"}, {"member": "Pd: Ar on the Pd site"}, {"member": "Pt: Ar on the Pt site"}, {"member": "V: Ar bound to a vacancy on the V site"}]}]}